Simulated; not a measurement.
{"formula": "InAlSb2", "space_group": "R3m", "property": "point defect", "of": {"defect": "Sb on Al's site"}, "method": {"name": "HSE06 supercell at one k-point, with the atoms held where r²SCAN+rVV10 left them after a search in PBEsol, and corrected for its size", "program": "VASP 6.6.1, with our DFT code for the band gap and the permittivities, and pydefect 0.10.1 for the correction", "known_error": "This sort of defect wasn't checked systematically, but donors' levels deeper than 0.1 eV were 0.3 eV from measured ones on average, and anion vacancies' 0.5 eV."}, "notes": ["Charges from +2 to −4 were calculated, in a supercell of 48 atoms whose images lie 11.9 Å apart. There, at one mean-value k-point, away from Γ, VASP relaxed 28 defect structures with PBEsol, and then, with r²SCAN+rVV10, the best at each charge that the defect held. A relaxation stops, often at its first step in the second functional, once it is predicted to gain under 4 meV more in the first or 8 meV in the second, and that gain is counted. One that runs out of steps may have up to 50 meV left. The size correction (after Kumagai and Oba) uses a static permittivity of 13.6 to 13.7 by axis.", "Only the nearest neighbours are listed, so longer bonds may be left out.", "The remaining notes are on the crystal's structure and ground state.", "Without spin–orbit coupling, a narrow gap in r²SCAN+rVV10 of a compound of Sb, Te, Hg or Tl can be too wide as well as too narrow.", "With spin–orbit coupling a gap in r²SCAN+rVV10 is usually too narrow, so it needn't be nearer the real one than the gap without."], "caution": "Some of these results are doubtful; see the notes after them.", "values": {"host_band_gap_eV": 1.16, "stable_charges": [2, 1, 0], "transition_levels": [{"charges": "+2/+1", "above_valence_band_eV": 0.24, "below_conduction_band_eV": 0.92}, {"charges": "+1/0", "above_valence_band_eV": 0.59, "below_conduction_band_eV": 0.58}]}, "structure": {"cell": {"a": 4.48, "c": 21.959}, "sites": [["In", "3a", 0, 0, 0], ["Al", "3a", 0, 0, 0.4989], ["Sb", "3a", 0, 0, 0.1285], ["Sb", "3a", 0, 0, 0.6199]], "relaxed_in": "r²SCAN+rVV10", "starting_structure": "a calculated one from the Alexandria database"}, "ground_state": {"method": "r²SCAN+rVV10", "program": "our DFT code", "energy_above_hull_meV_per_atom": 15, "magnetic_order": "none"}, "notes_on_the_results": {"notes": ["VASP then ran HSE06 on six of the defect's structures and on the perfect cell, with the atoms held. Those are the states that were stable in r²SCAN or might become so, and the hybrid hasn't tested any other charge. The valence-band top is the perfect cell's highest level, moved by r²SCAN's step from its k-point to the true top, and the gap of 1.2 eV is HSE06's by our DFT code. These values leave out spin–orbit coupling, which narrows the ground state's gap by 0.22 eV.", "As the Fermi level rises through the gap, the defect's charge goes from +2 to +1, then 0. (+2/+1) lies 0.24 eV above the valence-band top and 0.92 eV below the conduction-band bottom. (+1/0) lies 0.59 eV above the valence-band top and 0.58 eV below the conduction-band bottom. No negative state was found to be stable in the gap (though the crossing (0/−1) lies only 0.31 eV inside the conduction band).", "Counting from the valence-band top, the study from r²SCAN+rVV10's energies, in the same gap, has (+2/+1) at 0.12 eV; (+1/0) at 0.50 eV.", "At a charge of +2, it has 4 Sb at 2.82 to 2.89 Å, where Al had 4 Sb at 2.66 to 2.71 Å. At a charge of +1, with one unpaired electron and 65% of the atoms' spin on three Sb, it has 4 Sb at 2.85 to 2.98 Å, where Al had 4 Sb at 2.66 to 2.71 Å. At a charge of 0, it has 4 Sb at 2.87 to 3.06 Å, where Al had 4 Sb at 2.66 to 2.71 Å.", "That near the valence-band top, and at so high a charge, (+2/+1) may not lie in the gap at all, given the error of the correction for the cell's size.", "The remaining notes are on the crystal's structure and ground state.", "The crystal lies 15 meV per atom above another structure of this formula, one from Alexandria in space group I-42d."]}, "run_times": {"this_property": ["Our DFT code, r²SCAN single point, 2 runs (4 atoms): 4 s (108 k-points) and 7 s (338 k-points) on 4 vCPUs (AMD EPYC).", "Our DFT code, r²SCAN single point with band energies, 3 runs (4 atoms, 196 k-points): from 6 s (bands at 3 k-points) to 10 s (bands at 98 k-points) on 4 vCPUs (AMD EPYC), summing to 25 s.", "Our DFT code, HSE06 single point (4 atoms, 108 k-points): 15 s on 16 vCPUs (AMD EPYC).", "Our DFT code, r²SCAN DFPT Γ-point phonons, permittivity and Born charges with their ground state (4 atoms, 196 k-points, 9×9×9 k-mesh for the density and further k-points of its own for the field's response): 57 s on 16 vCPUs (AMD EPYC).", "pydefect, finite-size charge corrections, 35 runs: 2 s each on 4 vCPUs (Intel Xeon), summing to 70 s.", "Its runs, timed or not, include those on the perfect crystal, and the semilocal search for the defect's structures."]}}